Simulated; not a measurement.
{"formula": "FeSnOS", "space_group": "P4/nmm", "property": "electric field gradients and quadrupole couplings", "method": {"name": "r²SCAN", "program": "dft", "known_error": "In our tests on 74 crystals, none a known magnet or with a U, 83 quadrupole couplings lay typically 10% from the measured ones, but small ones can be far off, and in four salts with nearly degenerate d orbitals Fe's Mössbauer splittings were mostly 1.6 to 3 times too large."}, "notes": ["The gradients are for atoms at rest. Vzz is the tensor's principal value of largest size. A coupling is the size of eQVzz/h, for the isotope's tabulated quadrupole moment Q (Stone, IAEA, INDC(NDS)-0833, 2021).", "Spin–orbit coupling is left out, which can move the gradients at and beside Sn. In our tests it moved some heavy elements' by next to nothing, and Bi's in Bi₂Se₃ by over half.", "The remaining notes are on the crystal's structure and ground state.", "Without a U, r²SCAN can turn an insulating sulfide or selenide with moments into a metal, as r²SCAN did GaV₄S₈ in our tests, though most such metals had no gap in HSE06 either.", "r²SCAN can give a metal moments that are too large, or that the real one lacks, and can choose the wrong order."], "caution": "Some of these results are doubtful; see the notes after them.", "values": {"sites": {"Fe": {"Vzz_1e21_V_per_m2": 4.97, "asymmetry": 0.18}, "Sn": {"Vzz_1e21_V_per_m2": -12.3, "asymmetry": 0.01}, "O": {"Vzz_1e21_V_per_m2": -3.7, "asymmetry": 0.07, "Vzz_axis": "along c", "isotope": "17O", "quadrupole_coupling_size_MHz": 2.29, "highest_NQR_line_MHz": 0.687}, "S": {"Vzz_1e21_V_per_m2": null}}}, "structure": {"origin_choice": 2, "cell": {"a": 4.033, "c": 8.596}, "sites": [["Fe", "2c", 0.25, 0.25, 0.018], ["Sn", "2c", 0.25, 0.25, 0.6667], ["O", "2a", 0.75, 0.25, 0], ["S", "2c", 0.25, 0.25, 0.3537]], "relaxed_in": "r²SCAN", "starting_structure": "a calculated one from the Open Quantum Materials Database"}, "ground_state": {"method": "r²SCAN", "program": "dft", "energy_above_hull_meV_per_atom": 189, "magnetic_order": "antiferromagnetic", "kind_of_order_is_decided_in_this_method": false}, "notes_on_the_results": {"notes": ["In 10²¹ V/m², Vzz comes out as +0.33 (asymmetry 0.56) at S. That isn't given as a value, since it changes much with the k-points.", "By Löwdin's projections, O's p orbital along the axis of Vzz holds 1.80 electrons, and the two across it 1.71 each on average. These counts move charge from anions to cations, so they compare only between sites with like neighbours, and to about 0.03 electron. In our tests an imbalance of under 0.2 electron followed the gradient poorly.", "At Fe and Sn, a coarser mesh of k-points may change the gradient by up to a quarter, or by 0.04 × 10²¹ V/m² where it is small.", "The gradients are those of the magnetic state, whose order, uneven filling of the orbitals or slight distortion can give a site a gradient or an asymmetry that the structure's symmetry forbids. Where it makes a site's atoms differ, the largest is given. Vzz runs from −3.70 to −3.57 at O. An NQR line leaves out the hyperfine field of that order, which would split it.", "The remaining notes are on the crystal's structure and ground state.", "The magnetic order is undecided, since the states that were compared may fill their orbitals differently.", "In its magnetic order, a distortion shifts atoms by up to 0.01 Å, which is averaged out in the structure that is given."]}, "run_times": {"this_property": ["r²SCAN single point with electric field gradients, 2 runs (32 atoms, spin-polarised): 93 s (96 k-points) and 2.1 min (200 k-points) on 16 vCPUs (AMD EPYC).", "r²SCAN single point (32 atoms, 144 k-points, spin-polarised): 2.2 min on 16 vCPUs (AMD EPYC).", "Together these used 95 vCPU-minutes."]}}